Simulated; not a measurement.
{"formula": "URuGa5", "space_group": "P4/mmm", "property": "altermagnetism and spin splitting", "method": {"name": "r²SCAN", "program": "dft", "known_error": "Its classing of a given order agreed with a second analysis for all 137 antiferromagnets in our tests, so it is as sure as the calculated order and structure."}, "notes": ["These values belong to the calculated collinear order, which may well not be the real one, and another order would have others.", "In the calculated order, spins are opposed in all of the U–U pairs at 4.31 Å and in none at 6.10 Å. The real crystal's pattern can be another.", "The values leave out spin–orbit coupling.", "The remaining notes are on the crystal's structure and ground state.", "A partly filled 5f shell has several states in r²SCAN, and a calculation can end in one that is up to 0.1 eV per atom above the lowest, with another gap and another ranking of the magnetic orders. In our tests, r²SCAN's volumes for metals with moments on uranium ran from 4% too small to 7% too large.", "The moments on uranium are the spins alone, without the orbital moment, which opposes the spin and is usually as large or larger. The real moments on uranium, and their order, may be quite different, and in many such metals they vanish.", "DFT can miss strong correlation in the 5f bands of uranium, so the real states at the Fermi level may be quite different.", "r²SCAN can give a metal moments that are too large, or that the real one lacks, and can choose the wrong order."], "values": {"is_altermagnet": false, "largest_spin_moment_within_a_sphere_μB": 2.23}, "structure": {"cell": {"a": 4.315, "c": 6.794}, "sites": [["U", "1a", 0, 0, 0], ["Ru", "1b", 0, 0, 0.5], ["Ga", "1c", 0.5, 0.5, 0], ["Ga", "4i", 0, 0.5, 0.3043]], "relaxed_in": "r²SCAN", "starting_structure": "a calculated one from the Materials Project"}, "ground_state": {"method": "r²SCAN", "program": "dft", "energy_above_hull_meV_per_atom": 0, "magnetic_order": "antiferromagnetic"}, "notes_on_the_results": {"notes": ["It isn't an altermagnet, since a translation takes one spin's atoms to the other's, which makes the two spins' bands the same at every k-point. None of the orders that were searched is one."]}}